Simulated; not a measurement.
{"formula": "YPd3As2", "space_group": "C2/m", "property": "relaxed structure and formation energy", "method": {"name": "r²SCAN", "program": "dft", "known_error": "On compounds other than oxides and halides in our tests, it missed measured formation enthalpies by 0.06 eV per atom and volumes by 1.6% on average. Its competing phases and elements may have used any of our builds. Put on one zero, their energies agreed within 0.13 meV per atom in nine of ten, but about one magnetic run in fifty ended in another state."}, "notes": ["A learned potential took the relaxation's first steps, and DFT finished it. No distortion of lower symmetry was looked for, except any that an order of spins or orbitals brings, so the crystal may be unstable against one.", "The hull is built from a list of measured and predicted phases of these elements, in the same method. Most of those were relaxed by a learned potential and then loosely by DFT, which in a few left the potential's cell as it was.", "In our tests the cohesive energies of 22 transition metals missed by 0.4 eV per atom on average, and a compound carries its elements' errors in proportion.", "The states at the Fermi level are averaged over about 0.1 eV.", "A label such as Y1 counts that element's sites, in the structure's order.", "The formation energy is relative to hcp Y (ferromagnetic in r²SCAN, unlike the real metal; the moments lower that metal by about 40 meV per Y atom), fcc Pd (ferromagnetic in r²SCAN, unlike the real metal; the moments lower that metal by about 10 meV per Pd atom) and black As (not its usual form).", "Our list of phases has no other structure of this formula, so none was compared."], "values": {"formation_energy_eV_per_atom": -0.845, "energy_above_hull_meV_per_atom": 9, "cohesive_energy_eV_per_atom": 4.54, "band_gap_eV": 0.0, "states_at_fermi_level_per_eV_per_atom": 0.42, "unenhanced_sommerfeld_coefficient_mJ_per_K2_per_mol_of_atoms": 0.98, "density_g_per_cm3": 8.7, "volume_Å3_per_atom": 17.75, "magnetic_order": "none", "dimensions_of_bonding": 3, "is_polar": false, "nearest_neighbours_Å": {"Pd–As": 2.39, "Y–As": 3.05, "Y–Pd": 3.08}, "neighbours": {"Y1": "6 Pd (4 at 3.08 and 2 at 3.16 Å) and 6 As (4 at 3.14 and 2 at 3.17 Å) [YAs₆ octahedron, angles 80 to 100°]", "Y2": "6 As (2 at 3.05, 2 at 3.12 and 2 at 3.24 Å) and 11 Pd at 3.16 to 3.65 Å [YAs₆ trigonal prism]", "Pd1": "4 As (2 at 2.44 and 2 at 2.76 Å, the nearest two 180° apart), 4 Pd at 2.86 Å and 4 Y at 3.38 Å", "Pd2": "4 As (2 at 2.53 and 2 at 2.62 Å), 5 Pd (2 at 2.86, 1 at 2.88 and 2 at 2.93 Å) and 3 Y (2 at 3.16 and 1 at 3.59 Å)", "Pd3": "4 As (1 at 2.39, 1 at 2.47 and 2 at 2.68 Å), 5 Pd (1 at 2.88, 2 at 2.94 and 2 at 2.95 Å) and 2 Y at 3.20 Å [PdAs₄ tetrahedron, uneven bonds, angles 98 to 120°]", "Pd4": "4 As (1 at 2.46, 1 at 2.47 and 2 at 2.58 Å), 3 Pd (1 at 2.78 and 2 at 2.99 Å) and 2 Y at 3.26 Å [PdAs₄ tetrahedron, angles 103 to 115°]", "Pd5": "4 As (1 at 2.52, 2 at 2.59 and 1 at 2.72 Å), 5 Pd (1 at 2.78, 2 at 2.93 and 2 at 2.95 Å) and 2 Y at 3.08 Å", "As1": "6 Pd (2 at 2.47, 2 at 2.58 and 2 at 2.59 Å) and 3 Y (1 at 3.17 and 2 at 3.24 Å)", "As2": "7 Pd at 2.39 to 2.68 Å and 2 Y at 3.12 Å", "As3": "5 Pd at 2.46 to 2.76 Å and 4 Y (2 at 3.05 and 2 at 3.14 Å)"}, "lowest_mixture_of_other_formulas": [{"formula": "Pd5As2", "space_group": "P6_3", "share_of_atoms": 0.518, "formation_energy_eV_per_atom": -0.376, "structure_is_by_analogy": true}, {"formula": "Y3Pd7As4", "space_group": "C2/m", "share_of_atoms": 0.259, "formation_energy_eV_per_atom": -0.984, "structure_is_from": "Alexandria"}, {"formula": "YAs", "space_group": "Fm-3m", "share_of_atoms": 0.222, "formation_energy_eV_per_atom": -1.816, "structure_is_from": "the Materials Project"}], "energy_above_that_mixture_meV_per_atom": 9}, "structure": {"cell": {"a": 16.614, "b": 4.035, "c": 10, "beta": 107.58}, "sites": [["Y", "2a", 0, 0, 0], ["Y", "4i", 0.1523, 0, 0.6992], ["Pd", "2d", 0, 0.5, 0.5], ["Pd", "4i", 0.0423, 0, 0.3297], ["Pd", "4i", 0.2231, 0, 0.3881], ["Pd", "4i", 0.3195, 0, 0.0346], ["Pd", "4i", 0.3802, 0, 0.8044], ["As", "4i", 0.1994, 0, 0.1325], ["As", "4i", 0.3639, 0, 0.5454], ["As", "4i", 0.4593, 0, 0.211]], "relaxed_in": "r²SCAN", "before_relaxation": {"source": "a calculated one from the Alexandria database", "space_group": "C2/m", "cell": {"a": 16.744, "b": 4.075, "c": 10.055, "beta": 107.66}, "sites": [["Y", "2a", 0, 0, 0], ["Y", "4i", 0.1512, 0, 0.6965], ["Pd", "2d", 0, 0.5, 0.5], ["Pd", "4i", 0.0417, 0, 0.3298], ["Pd", "4i", 0.222, 0, 0.3877], ["Pd", "4i", 0.3193, 0, 0.0353], ["Pd", "4i", 0.3811, 0, 0.8059], ["As", "4i", 0.1987, 0, 0.1316], ["As", "4i", 0.3634, 0, 0.546], ["As", "4i", 0.4592, 0, 0.2114]]}}, "notes_on_the_results": {"notes": ["Through its 6 As, Y1 shares edges with 4 Y and 10 Pd, and corners with 8 Y (Y–As–Y 139 to 154°) and 12 Pd. Through its 6 As, Y2 shares faces with 2 Y, edges with 1 Y and 11 Pd, and corners with 4 Y (Y–As–Y 139 to 154°) and 14 Pd. Through its 4 As, each Pd shares edges with 3 to 5 Y and 3 to 7 Pd, and corners with 3 to 6 Y and 6 to 13 Pd (Pd–As–Pd 98 to 143°).", "No lower state came from starting with parallel spins."]}, "run_times": {"relaxation_and_ground_state": ["The learned potential PET-MAD, first guess at the structure, which DFT may not use (18 atoms): 11 s on 4 vCPUs (Intel Xeon).", "r²SCAN single point (18 atoms, 36 k-points, spin-polarised): 38 s on 4 vCPUs (Intel Xeon).", "r²SCAN single point, 4 runs (18 atoms): from 14 s (108 k-points, light settings) to 31 s (288 k-points) on 16 vCPUs (Intel Xeon), summing to 91 s.", "r²SCAN relaxation (18 atoms, 120 k-points, 6 steps): 17 s on 16 vCPUs (AMD EPYC).", "r²SCAN single point with band energies (18 atoms, 144 k-points, bands at 225 k-points): 56 s on 16 vCPUs (Intel Xeon).", "Together these used 47 vCPU-minutes."]}}